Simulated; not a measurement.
{"series": "Core levels of the products of the adsorption of the compounds SiX4 on bare β-Ga₂O₃(010)", "what_changes": "the ligands", "about": "These values are gathered from the members' own records, and the series may have further members that aren't given here. A pair of members is compared in the methods that have both. The methods disagree on it if two put it in opposite orders, each by more than any stated margin, and it's otherwise too close to tell if one is within that margin. Signs are counted likewise. A percentage is null where the mean size is within the margin. Agreement between methods doesn't show that they're right.", "quantities": [{"quantity": "Si 2p3/2 binding energy from the clean face's vacuum level, in eV", "methods_and_checks": ["Plane-wave PAW DFT in VASP 6.6.1, as the difference of total energies with and without a core hole, corrected on a surface for the hole's periodic images. Each functional takes the same structure, which r²SCAN+rVV10 in our DFT code relaxed, mostly from a learned potential's proposal. Each element's binding energies are tied to one measured line, so the functionals' agreement on their size shows little, and it's their changes between members that test them. The runs have a frozen core, and on our test molecules r²SCAN's 2p shifts of Al, Si, P and S were on average 6 to 7% larger than all-electron PySCF's, by up to 0.6 eV, and some metals' were off by as large a share or more. A small shift whose initial- and final-state parts nearly cancel can be off by a larger one. A member with unlike atoms of an element gives the sort that its note names. Unless the quantity names an element, that atom can be of another element from one member to the next, as the one that binds comes first. Outside metals each face has its own zero, its vacuum level, so a change of binding energy between faces includes that of their potentials, and spectra wouldn't show it as it stands. Members can differ in their site and coverage, and their own records have the known errors."], "members": [{"member": "SiH4", "note": "2p3/2 of Si in SiH3, bonded to 3 H, and to O of the surface; its sort is unchecked against measurements", "r²SCAN": 107.13, "HSE06": 107.18, "PBEsol": 107.0}, {"member": "SiF4", "note": "2p3/2 of Si in F3Si, bonded to 3 F, and to O of the surface; its sort is unchecked against measurements", "r²SCAN": 110.29, "HSE06": 110.39, "PBEsol": 109.94}, {"member": "SiCl4", "note": "2p3/2 of Si in Cl2Si, bonded to 2 Cl, and to 2 O of the surface; its sort is unchecked against measurements", "r²SCAN": 108.72, "HSE06": 108.78, "PBEsol": 108.48}], "agreement": {"margin": 0.1, "all methods": {"on_each_member's_sign": {"agree": 3, "disagree": 0}, "on_each_pair's_order": {"agree": 3, "disagree": 0}}, "HSE06 against r²SCAN": {"on_each_member's_sign": {"agree": 3, "disagree": 0}, "on_each_pair's_order": {"agree": 3, "disagree": 0}, "mean_difference": 0.07, "mean_absolute_difference_as_percent_of_the_mean_size": 0.1, "mean_absolute_difference_in_changes_between_members_as_percent_of_their_mean_size": 1.6}, "PBEsol against r²SCAN": {"on_each_member's_sign": {"agree": 3, "disagree": 0}, "on_each_pair's_order": {"agree": 3, "disagree": 0}, "mean_difference": -0.24, "mean_absolute_difference_as_percent_of_the_mean_size": 0.2, "mean_absolute_difference_in_changes_between_members_as_percent_of_their_mean_size": 7.0}}}, {"quantity": "shift of the named atom's line from the free molecule's, in eV", "methods_and_checks": ["Plane-wave PAW DFT in VASP 6.6.1, as the difference of total energies with and without a core hole, corrected on a surface for the hole's periodic images. Each functional takes the same structure, which r²SCAN+rVV10 in our DFT code relaxed, mostly from a learned potential's proposal. Each element's binding energies are tied to one measured line, so the functionals' agreement on their size shows little, and it's their changes between members that test them. The runs have a frozen core, and on our test molecules r²SCAN's 2p shifts of Al, Si, P and S were on average 6 to 7% larger than all-electron PySCF's, by up to 0.6 eV, and some metals' were off by as large a share or more. A small shift whose initial- and final-state parts nearly cancel can be off by a larger one. A member with unlike atoms of an element gives the sort that its note names. Unless the quantity names an element, that atom can be of another element from one member to the next, as the one that binds comes first. Outside metals each face has its own zero, its vacuum level, so a change of binding energy between faces includes that of their potentials, and spectra wouldn't show it as it stands. Members can differ in their site and coverage, and their own records have the known errors."], "members": [{"member": "SiH4", "note": "2p3/2 of Si in SiH3, bonded to 3 H, and to O of the surface; counted from free SiH4's Si bonded to 4 H; its sort is unchecked against measurements", "r²SCAN": 0.03, "HSE06": 0.08, "PBEsol": -0.1}, {"member": "SiF4", "note": "2p3/2 of Si in F3Si, bonded to 3 F, and to O of the surface; counted from free SiF4's Si bonded to 4 F; its sort is unchecked against measurements", "r²SCAN": -1.59, "HSE06": -1.58, "PBEsol": -1.65}, {"member": "SiCl4", "note": "2p3/2 of Si in Cl2Si, bonded to 2 Cl, and to 2 O of the surface; counted from free SiCl4's Si bonded to 4 Cl; its sort is unchecked against measurements", "r²SCAN": -1.48, "HSE06": -1.5, "PBEsol": -1.51}], "agreement": {"margin": 0.1, "all methods": {"on_each_member's_sign": {"agree": 2, "disagree": 0, "too_close_to_tell": 1}, "on_each_pair's_order": {"agree": 2, "disagree": 0, "too_close_to_tell": 1}}, "HSE06 against r²SCAN": {"on_each_member's_sign": {"agree": 2, "disagree": 0, "too_close_to_tell": 1}, "on_each_pair's_order": {"agree": 2, "disagree": 0, "too_close_to_tell": 1}, "mean_difference": 0.0133, "mean_absolute_difference_as_percent_of_the_mean_size": 2.6, "mean_absolute_difference_in_changes_between_members_as_percent_of_their_mean_size": 4.3}, "PBEsol against r²SCAN": {"on_each_member's_sign": {"agree": 2, "disagree": 0, "too_close_to_tell": 1}, "on_each_pair's_order": {"agree": 3, "disagree": 0}, "mean_difference": -0.0733, "mean_absolute_difference_as_percent_of_the_mean_size": 7.1, "mean_absolute_difference_in_changes_between_members_as_percent_of_their_mean_size": 6.2}}}, {"quantity": "shift from the substrate's own line, of a surface atom that the species has changed, in eV", "methods_and_checks": ["Plane-wave PAW DFT in VASP 6.6.1, as the difference of total energies with and without a core hole, corrected on a surface for the hole's periodic images. Each functional takes the same structure, which r²SCAN+rVV10 in our DFT code relaxed, mostly from a learned potential's proposal. Each element's binding energies are tied to one measured line, so the functionals' agreement on their size shows little, and it's their changes between members that test them. The runs have a frozen core, and on our test molecules r²SCAN's 2p shifts of Al, Si, P and S were on average 6 to 7% larger than all-electron PySCF's, by up to 0.6 eV, and some metals' were off by as large a share or more. A small shift whose initial- and final-state parts nearly cancel can be off by a larger one. A member with unlike atoms of an element gives the sort that its note names. Unless the quantity names an element, that atom can be of another element from one member to the next, as the one that binds comes first. Outside metals each face has its own zero, its vacuum level, so a change of binding energy between faces includes that of their potentials, and spectra wouldn't show it as it stands. Members can differ in their site and coverage, and their own records have the known errors."], "members": [{"member": "SiH4", "note": "1s of surface O bonded to 2 Ga, and to Si of the species; its sort is unchecked against measurements", "r²SCAN": 1.07, "HSE06": 1.06, "PBEsol": 1.0}, {"member": "SiF4", "note": "2p3/2 of surface Ga bonded to 3 O, and to F of the species; the mean of 1 at 0.16 and 2 at 0.50 in r²SCAN; its sort is unchecked against measurements", "r²SCAN": 0.38, "HSE06": 0.38, "PBEsol": 0.39}, {"member": "SiCl4", "note": "2p3/2 of surface Ga bonded to 3 O, and to Cl of the species; its sort is unchecked against measurements", "r²SCAN": 0.42, "HSE06": 0.42, "PBEsol": 0.42}], "agreement": {"margin": 0.1, "all methods": {"on_each_member's_sign": {"agree": 3, "disagree": 0}, "on_each_pair's_order": {"agree": 2, "disagree": 0, "too_close_to_tell": 1}}, "HSE06 against r²SCAN": {"on_each_member's_sign": {"agree": 3, "disagree": 0}, "on_each_pair's_order": {"agree": 2, "disagree": 0, "too_close_to_tell": 1}, "mean_difference": -0.00333, "mean_absolute_difference_as_percent_of_the_mean_size": 0.5, "mean_absolute_difference_in_changes_between_members_as_percent_of_their_mean_size": 1.4}, "PBEsol against r²SCAN": {"on_each_member's_sign": {"agree": 3, "disagree": 0}, "on_each_pair's_order": {"agree": 2, "disagree": 0, "too_close_to_tell": 1}, "mean_difference": -0.02, "mean_absolute_difference_as_percent_of_the_mean_size": 4.3, "mean_absolute_difference_in_changes_between_members_as_percent_of_their_mean_size": 11.6}}}]}